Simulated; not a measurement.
{"formula": "Ga2AlCrO6", "space_group": "R3", "property": "electric field gradients and quadrupole couplings", "method": {"name": "r²SCAN+U (U = 1 eV on Cr)", "program": "dft", "known_error": "In our tests on 74 crystals, none a known magnet or with a U, 83 quadrupole couplings lay typically 10% from the measured ones, but small ones can be far off, and in four salts with nearly degenerate d orbitals Fe's Mössbauer splittings were mostly 1.6 to 3 times too large."}, "notes": ["The gradients are for atoms at rest. Vzz is the tensor's principal value of largest size. A coupling is the size of eQVzz/h, for the isotope's tabulated quadrupole moment Q (Stone, IAEA, INDC(NDS)-0833, 2021). A site's number counts its element's sites in the structure's order.", "The gradients are those of the magnetic state, whose order, uneven filling of the orbitals or slight distortion can give a site a gradient or an asymmetry that the structure's symmetry forbids. Where it makes a site's atoms differ, the largest is given. An NQR line leaves out the hyperfine field of that order, which would split it.", "The remaining notes are on the crystal's structure and ground state.", "In our tests on oxides, the gap in r²SCAN with a U missed measured ones by 0.5 eV on average, and was about as often too wide as too narrow.", "r²SCAN+U can choose the wrong magnetic order, or give one to a crystal that really has none."], "caution": "Some of these results are doubtful; see the notes after them.", "structure": {"cell": {"a": 4.935, "c": 13.35}, "sites": [["Ga", "3a", 0, 0, 0], ["Ga", "3a", 0, 0, 0.4992], ["Al", "3a", 0, 0, 0.2069], ["Cr", "3a", 0, 0, 0.7055], ["O", "9b", 0.0292, 0.3488, 0.2741], ["O", "9b", 0.0373, 0.6712, 0.7772]], "relaxed_in": "r²SCAN+U (U = 1 eV on Cr)", "starting_structure": "a calculated one from the Alexandria database"}, "values": {"sites": {"Ga1": {"Vzz_1e21_V_per_m2": 2.86, "asymmetry": 0.0, "isotope": "69Ga", "quadrupole_coupling_size_MHz": 11.8, "highest_NQR_line_MHz": 5.91}, "Ga2": {"Vzz_1e21_V_per_m2": 4.79, "asymmetry": 0.0, "isotope": "69Ga", "quadrupole_coupling_size_MHz": 19.8, "highest_NQR_line_MHz": 9.9}, "Al": {"Vzz_1e21_V_per_m2": 0.25, "asymmetry": 0.01, "Vzz_axis": "along c", "isotope": "27Al", "quadrupole_coupling_size_MHz": 0.903, "highest_NQR_line_MHz": 0.271}, "Cr": {"Vzz_1e21_V_per_m2": 0.152, "asymmetry": 0.05, "isotope": "53Cr", "quadrupole_coupling_size_MHz": 0.55, "highest_NQR_line_MHz": 0.275}, "O1": {"Vzz_1e21_V_per_m2": -4.79, "asymmetry": 0.54, "isotope": "17O", "quadrupole_coupling_size_MHz": 2.97, "highest_NQR_line_MHz": 0.847}, "O2": {"Vzz_1e21_V_per_m2": -4.57, "asymmetry": 0.88, "isotope": "17O", "quadrupole_coupling_size_MHz": 2.83, "highest_NQR_line_MHz": 0.763}}}, "ground_state": {"method": "r²SCAN+U", "program": "dft", "energy_above_hull_meV_per_atom": 20, "magnetic_order": "antiferromagnetic"}, "notes_on_the_results": {"notes": ["By Löwdin's projections, Al's p orbital along the axis of Vzz holds 0.42 electrons, and the two across it 0.42 each on average. These counts move charge from anions to cations, so they compare only between sites with like neighbours, and to about 0.03 electron. In our tests an imbalance of under 0.2 electron followed the gradient poorly.", "Where the asymmetry is near 1, Vzz's sign and axis say little."]}, "run_times": {"this_property": ["r²SCAN+U single point with electric field gradients (20 atoms, 256 k-points, spin-polarised): 38 s on 16 vCPUs (AMD EPYC).", "r²SCAN+U single point (20 atoms, 256 k-points, spin-polarised): 48 s on 16 vCPUs (AMD EPYC).", "Together these used 23 vCPU-minutes."]}}